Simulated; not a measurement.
{"property": "adsorption energy", "adsorbate": "N", "adsorbate_name": "nitrogen atom", "adsorbate_formula": "N", "surface": "bare Cu₂O(111)", "series": ["Adsorption of single atoms on bare Cu₂O(111), changing the element", "Adsorption of NHx on bare Cu₂O(111), changing the number of H", "Adsorption of N on bare oxides, changing the oxide"], "definition": "The energy of the slab with one adsorbate, less those of the relaxed clean slab and the free adsorbate, so that a negative one means binding. It has no zero-point, thermal or spin–orbit term.", "method": "Plane-wave PAW DFT, with a dipole correction and Gaussian smearing of 0.01 eV, extrapolated to none. r²SCAN+rVV10 relaxed the slabs at a cutoff of 570 eV with the Γ point. rev-vdW-DF2, RPBE-D3, HSE06-D3 and ωB97M-V are self-consistent single points on those structures, at 510 eV (570 for ωB97M-V). D3 is the dftd3 library's, with zero damping for RPBE and Becke–Johnson damping for HSE06. The free adsorbate is in a box, at Γ. The DFT code's cutoffs are the middle of a smooth edge, and its single points have its search for lower electronic states. Its runs with the adsorbate are spin-polarised, with the total moment held.", "slab": "The slab was cut from the bulk crystal, with 4 trilayers, of which the lowest 2 are held. Its back is bare and relaxed. Its cell has 32 O and 64 Cu, and one adsorbate on one side, which is 0.81 per nm².", "search": "The learned potential PET-MAD with D3 proposed poses from 64 starts and 8 further moves. DFT took a few steps in 20 trials, starting with 1 or 3 unpaired electrons, and went on to relax 5. The search didn't look for reactions with the surface or for sites beneath it, which may lie lower. Starts were put in contact, so a barrier may lie between the gas and a structure here.", "known_errors": "Against 25 measured energies of small molecules on bare MgO, TiO₂ and ZnO, r²SCAN+rVV10 passed our check. It missed them by 0.12 eV on average (20% of their mean), always binding too strongly, and changes between like cases by 0.08 eV (23%). The other methods' errors in the energies were 9% in rev-vdW-DF2, 17% in RPBE-D3, 24% in HSE06-D3 and 19% in ωB97M-V. None of those adsorbates was a radical or a reactive fragment, so this case counts as unchecked. In 76 adsorptions of molecules on silicon and, less often, its oxide and nitride, mostly weak ones, the mean differences from our values corrected to CCSD(T) were 8% (0.05 eV) for r²SCAN+rVV10, 10% for rev-vdW-DF2, 12% for ωB97M-V, 15% for RPBE-D3 and 17% for HSE06-D3. In 70 random cases, two searches that were at least as thorough as this one differed by over 0.05 eV in five (by up to 1.2 eV, or about 50%), and in a sixth only one of them found a minimum with the molecule whole. So a lower structure is missed in a few per cent or more. In 25 cases, 1.3 to 2 times the area moved the energy by 0.02 eV on average (1%), and 0.19 at most. In 27 cases on nine crystalline faces, a slab half as thick again moved it by 0.01 eV on average (1%) and 0.08 at most, but on rutile TiO₂(110) the thickness moved it by up to 0.3 eV (12%).", "notes": ["This is the stoichiometric face, whose singly bonded Cu have sunk sideways, 1.6 Å from their sites, and move easily. A face without them may be more stable, and wasn't tried.", "The energies here count from a higher, metastable form."], "doubts": ["Some of these results are doubtful; see the notes after them."], "adsorption_energy_eV": {"r²SCAN+rVV10": -2.62, "rev-vdW-DF2": -2.82, "RPBE-D3": -2.59, "HSE06-D3": -1.75, "ωB97M-V": -1.31}, "the_same_from_half_of_N2_eV": {"r²SCAN+rVV10": 2.17, "rev-vdW-DF2": 2.33, "RPBE-D3": 2.47, "HSE06-D3": 3.16, "ωB97M-V": 3.7}, "in_r²SCAN+rVV10": {"geometry": {"about": "A bond here is a distance within 0.4 Å of the sum of two covalent radii, or 0.3 Å with H.", "binding": "It is bonded to 3 Cu of the surface.", "bonds_to_the_surface": {"adsorbate N to surface Cu (which had bonds to 1 O)": {"ang": [1.77], "bond_index_ICOBI": [0.7]}, "adsorbate N to surface Cu (which had bonds to 2 O)": {"ang": [1.82, 1.9], "bond_index_ICOBI": [0.63, 0.55]}}, "height_of_its_lowest_N_over_the_outermost_O_ang": 0.42, "largest_move_in_the_slab_but_for_H_ang": {"Cu": 0.83}, "shortest_distance_to_its_periodic_images_ang": 11.96}, "parts_of_the_energy_eV": {"straining_the_slab": 0.99, "joining_the_two_in_those_shapes": -3.61}, "rVV10's_term_within_the_whole_eV": -0.1, "bader_charges_e": {"net_on_the_adsorbate's_atoms": -0.88, "at_its_closest_bonds_before_and_after": {"surface Cu (which had bonds to 1 O)": [0.32, 0.52], "surface Cu (which had bonds to 2 O)": [0.63, 0.84]}}, "shift_of_the_vacuum_level_on_adsorption_eV": 0.23, "moments_muB": {"free_adsorbate": 3.0, "clean_slab": 0.0, "slab_with_the_adsorbate": 1.0, "of_which_on_the_adsorbate_by_hirshfeld": 0.31, "largest_on_an_atom_of_the_slab": {"Cu": 0.33}}, "vibrations": {"about": "Harmonic and unscaled. The slab is fixed but for atoms bonded to the adsorbate (unless 6.5 or more times as heavy as their partner), so some modes are partly the slab's. The zero-point change is with all of it fixed. The adsorbed list has only modes with over 12% of their kinetic energy on the adsorbate. Modes against the surface are rough, and those under 100 cm⁻¹ aren't listed.", "adsorbed_per_cm": [654], "change_of_zero_point_energy_on_adsorption_eV": 0.1}, "other_relaxed_structures": [{"binding": "It is bonded to 3 Cu of the surface. Within the slab 1 Cu–O bond opened and 1 Cu–O bond formed.", "closest_bonds": ["adsorbate N to surface Cu (which had bonds to 2 O), 1.75 Å", "adsorbate N to surface Cu (which had bonds to 1 O), 1.80 Å"], "energy_from_the_same_zero_eV": -2.6}, {"binding": "It is bonded to 4 Cu of the surface.", "closest_bonds": ["adsorbate N to surface Cu (which had bonds to 1 O), 1.83 Å", "adsorbate N to surface Cu (which had bonds to 2 O), 1.86 Å"], "energy_from_the_same_zero_eV": -2.58}, {"binding": "It has become NO (with O from the slab, bonded to the surface's Cu). Within the slab 3 Cu–O bonds opened.", "energy_from_the_same_zero_eV": -2.33}], "structure": {"about": "In Å, from the slab's nearest atom, with z along the outward normal.", "cell_ang": [[11.965, 0.0, 0.0], [-5.982, 10.362, 0.0], [0.0, 0.0, 26.0]], "adsorbate": ["N -0.13 -1.19 1.31"], "nearest_atoms_of_the_slab": ["Cu 0.00 0.00 0.00", "Cu 1.45 -1.88 0.74", "Cu -1.27 -2.41 0.40", "O 0.23 -3.34 -0.14", "O -2.86 -1.63 0.80", "Cu -2.74 0.08 0.22", "O 3.29 -2.07 0.78", "O 0.29 0.79 -1.67", "Cu 0.31 -3.05 -1.95", "Cu 3.52 -0.35 0.24"]}}, "orbital_levels_from_the_vacuum_eV": {"about": "A thin slab's edges differ from a thick crystal's, and may be those of either face. An empty level within 1.2 eV of the vacuum is left out.", "r²SCAN+rVV10": {"clean_slab_over_the_whole_zone": {"highest_filled": -5.16, "lowest_empty": -4.29}, "free_adsorbate": {"highest_filled": -8.85, "lowest_empty": -3.11}, "with_the_adsorbate_on_the_mesh": {"highest_filled": -5.37, "lowest_empty": -4.89, "shares_of_those_on_the_adsorbate": [0.08, 0.18]}}, "HSE06": {"clean_slab_over_the_whole_zone": {"highest_filled": -5.8, "lowest_empty": -3.76}, "free_adsorbate": {"highest_filled": -9.79, "lowest_empty": -2.74}, "with_the_adsorbate_on_the_mesh": {"highest_filled": -5.88, "lowest_empty": -4.45, "shares_of_those_on_the_adsorbate": [0.04, 0.25]}}}, "notes_on_the_results": {"doubts": ["An atom of the slab more than 5 Å from the adsorbate moved by 0.5 Å, so the value may depend on the size of the cell."]}, "runs_below": "They are those on the slab with its adsorbate, and any that ran out of memory. The references' had like inputs, and are left out with their warnings. The first steps were stopped after six on purpose, which the DFT code can call a failure.", "run_times": ["search for poses with the learned potential PET-MAD-S 1.6.0 and D3 (97 atoms): 370 s on 16 vCPUs (AMD EPYC).", "r²SCAN+rVV10 first steps from several poses in the DFT code, 5 runs (97 atoms): 513 to 844 s each on 8 vCPUs (AMD EPYC).", "r²SCAN+rVV10 relaxation, 3 runs (97 atoms): 100 to 151 s each on 8 vCPUs (AMD EPYC).", "r²SCAN+rVV10 forces at displaced structures, for vibrations, in the DFT code (97 atoms): 2,468 s on 8 vCPUs (AMD EPYC).", "r²SCAN+rVV10 single point, 4 runs (97 atoms): 274 to 736 s each on 8 vCPUs (AMD EPYC, Intel Xeon).", "rev-vdW-DF2 and RPBE single points (97 atoms): 388 s on 8 vCPUs (Intel Xeon).", "run in the DFT code that needed more memory, 2 runs: 3,013 to 3,701 s each on 8 vCPUs (Intel Xeon).", "HSE06 single point (97 atoms): 1,700 s on 16 vCPUs (AMD EPYC).", "ωB97M-V single point (97 atoms): 7,648 s on 16 vCPUs (AMD EPYC)."]}